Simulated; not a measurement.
{"material": "amorphous In₅Se₉₅", "nominal_atomic_percent": {"In": 5.0, "Se": 95.0}, "how_its_cells_were_made": "A learned potential (a NEP) cooled 6 melts of about 99 atoms (starting temperature 1200 K) at 0.7 K/ps, under 0.3 GPa, and another, PET-MAD, annealed them. VASP, in r²SCAN+rVV10 without spin, then relaxed each glass's atoms and volume at 0 K. The melts were cooled under a load, which was chosen to bring six trial glasses near their measured densities. So fast a quench leaves more disorder than a real glass has, and the composition may really crystallise or unmix.", "cell": "Number 2 of 6. One cell's values scatter about the glass's.", "atoms_in_the_cell": {"In": 6, "Se": 95}, "structure": {"method": "A learned potential's quench, last relaxed in r²SCAN+rVV10 by our DFT code.", "cubic_cell_side_angstrom": 14.479, "positions_angstrom": {"In": [[2.39, 14.2, 12.15], [13.54, 0.99, 10.98], [1.48, 10.11, 13.25], [1.56, 3.25, 11.94], [0.04, 1.32, 0.04], [5.2, 13.39, 0.05]], "Se": [[9.84, 10.08, 11.78], [5.03, 14.37, 12.17], [7.8, 6.36, 9.45], [1.25, 13.59, 1.85], [10.34, 10.35, 0.88], [4.98, 1.01, 7.46], [8.44, 12.7, 13.92], [4.15, 9.38, 8.07], [7.82, 7.55, 0.55], [8.25, 8.09, 7.85], [5.66, 5.28, 6.06], [6.03, 12.72, 9.72], [4.48, 2.9, 3.67], [5.72, 2.38, 1.78], [1.18, 5.47, 9.02], [6.31, 0.11, 2.04], [8.59, 0.23, 7.28], [2.37, 5.53, 11.07], [3.58, 9.64, 2.4], [13.24, 13.06, 9.15], [3.32, 5.28, 5.97], [5.82, 8.57, 5.2], [3.76, 14.24, 4.34], [4.22, 7.76, 3.69], [6.72, 11.25, 0.15], [10.42, 13.07, 2.84], [10.35, 3.03, 9.46], [11.69, 10.24, 7.48], [0.14, 8.33, 11.79], [10.69, 8.33, 2.07], [7.59, 5.59, 1.84], [2.08, 5.94, 1.42], [4.15, 13.59, 8.63], [9.74, 2.04, 13.01], [14.04, 7.55, 3.1], [2.33, 3.93, 7.65], [9.15, 12.52, 7.93], [12.14, 14.15, 7.27], [0.94, 12.84, 8.4], [0.0, 10.11, 0.96], [10.08, 11.58, 4.64], [2.07, 0.75, 5.71], [4.58, 10.94, 12.3], [7.06, 11.45, 7.97], [3.91, 9.06, 13.58], [0.01, 0.58, 4.58], [4.38, 5.94, 0.96], [7.8, 6.75, 12.82], [7.38, 3.74, 11.6], [5.21, 2.65, 9.09], [13.74, 12.22, 1.49], [12.31, 4.19, 8.94], [10.06, 3.69, 5.74], [7.71, 8.87, 3.82], [8.69, 2.37, 0.58], [9.98, 5.96, 12.57], [2.51, 11.48, 11.18], [8.9, 12.27, 11.67], [0.52, 7.36, 5.19], [2.34, 10.77, 4.03], [13.51, 3.06, 12.63], [11.56, 10.33, 13.33], [1.54, 1.38, 10.04], [9.55, 4.31, 1.65], [0.96, 10.9, 7.04], [13.47, 6.01, 6.41], [13.63, 10.13, 10.7], [5.46, 6.24, 9.41], [11.93, 3.47, 4.29], [4.01, 12.04, 5.1], [1.52, 4.06, 2.8], [4.54, 5.44, 13.14], [13.27, 13.22, 5.45], [10.04, 7.33, 6.58], [12.77, 8.85, 8.84], [2.66, 12.54, 0.28], [14.03, 3.29, 1.89], [12.09, 0.77, 1.19], [12.21, 8.95, 3.73], [6.19, 3.1, 5.33], [10.86, 7.15, 10.63], [1.77, 9.05, 8.16], [14.31, 13.66, 12.75], [5.33, 3.24, 12.84], [9.85, 0.62, 3.94], [12.69, 5.7, 10.73], [7.86, 0.07, 5.05], [11.0, 0.85, 10.15], [13.76, 3.78, 5.75], [4.77, 8.41, 10.09], [11.13, 0.17, 13.67], [7.25, 1.91, 10.18], [2.56, 1.9, 13.96], [7.81, 11.21, 4.28], [9.15, 5.74, 5.07]]}}, "density": {"method": "The volume that VASP's r²SCAN+rVV10 gave after the learned potential's quench.", "known_error": "It was about 4% under the measured density in 32 chalcogenide glasses and films.", "g_per_cm3": 4.48}, "thermal_conductivity": {"method": "Calculated by the harmonic theory of Allen and Feldman, in r²SCAN+rVV10 without spin, by our plane-wave PAW DFT code. That relaxed the cell's atoms again at its volume, to 0.003 eV/Å, and found its force constants by perturbation theory, at 300 eV and Γ. They were interpolated to 4×4×4 wavevectors. The long-ranged forces of the Born charges are left out in this cell, where the filled and empty levels at that k-point, which may be a defect's, lie within 0.5 eV, and the levels there are smeared by 0.05 eV. A mode's diffusivity sums its couplings to the others by the heat flux, and we gave that sum's delta function a Gaussian's standard deviation of 0.33 meV, which is four spacings of the lower half of the modes. The modes have Bose–Einstein statistics, and the structure is frozen at every temperature. Anharmonicity, the long free paths of sound waves, any electrons' heat and a film's interfaces are left out.", "known_error": "It usually reads low, and it failed its check on changes. For about 35 chalcogenide glasses and films at room temperature, it gave a median of about 0.75 of the measured value, and 0.6 to 1.15 for eight in ten. Most bulk selenides read about 0.7, as did Ge₂Sb₂Te₅, the best-measured film, while one laboratory's films and two Te-rich glasses mostly read high. It followed the changes among bulk Ge–Ga–Se glasses, but among like tellurides it did worse than assuming none. Other temperatures are unchecked, and many such glasses soften or crystallise below 600 K.", "cautions": ["Some of these results are doubtful; see the notes after them."], "at_300_k_w_per_m_k": 0.14, "along_x_y_and_z_at_300_k_w_per_m_k": [0.147, 0.129, 0.146], "by_temperature_w_per_m_k": {"100 K": 0.131, "150 K": 0.136, "200 K": 0.139, "250 K": 0.14, "300 K": 0.14, "400 K": 0.141, "500 K": 0.141, "600 K": 0.141}, "notes_on_the_results": {"cautions": ["In this cell, some interpolated modes away from Γ are imaginary, and are left out."]}}, "run_times": ["r²SCAN+rVV10 relaxation, perturbation theory and Allen–Feldman sums in our DFT code (101 atoms): 1,157 s on 16 vCPUs (AMD EPYC)."]}